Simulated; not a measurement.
{"formula": "Cs2Rb2ZnBi2", "space_group": "R-3m", "property": "refractive index and optical absorption", "method": {"name": "r²SCAN with spin–orbit coupling, by independent particles, with the shift that would give HSE06's gap without the coupling, and without excitons, local fields or phonons", "program": "dft", "known_error": "In our tests it missed 15 measured gaps of compounds of Tl, Pb or Bi by 0.4 eV on average, mostly too low, and eight refractive indices were 4% too high."}, "notes": ["Each transition is smeared by 0.1 eV, which limits how well an onset is placed.", "The remaining notes are on the crystal's structure and ground state.", "The ground state's two gaps alone don't show whether spin–orbit coupling has inverted the bands.", "Without spin–orbit coupling, the gap in r²SCAN+rVV10 of a compound of Pb, Bi or Po can be far wider than the real one, as it is in PbTe and Bi₂Te₃.", "With spin–orbit coupling a gap in r²SCAN+rVV10 is usually too narrow, unless the bands are inverted, so it needn't be nearer the real one than the gap without."], "caution": "Some of these results are doubtful; see the notes after them.", "values": {"refractive_index_at_long_wavelengths": 2.51, "electronic_permittivity": 6.32, "refractive_index_at_589_nm": 2.89, "refractive_index_at_589_nm_by_polarisation": {"across c": 2.57, "along c": 3.44}, "birefringence_at_long_wavelengths": 0.616, "birefringence_at_589_nm": 0.87, "abbe_number": null, "onset_of_direct_absorption_at_1_per_μm_eV": 1.39, "onset_above_band_gap_eV": 0.73, "onset_of_direct_absorption_at_10_per_μm_eV": 1.69, "direct_absorption_at_589_nm_per_μm": 13, "efficiency_of_an_ideal_solar_cell_0.5_μm_thick_by_direct_absorption_percent": 12.5}, "structure": {"cell": {"a": 6.329, "c": 31.118}, "sites": [["Cs", "6c", 0, 0, 0.2062], ["Rb", "6c", 0, 0, 0.3724], ["Zn", "3a", 0, 0, 0], ["Bi", "6c", 0, 0, 0.0817]], "relaxed_in": "r²SCAN+rVV10", "starting_structure": "a calculated one from the Open Quantum Materials Database"}, "ground_state": {"method": "r²SCAN+rVV10", "program": "dft", "energy_above_hull_meV_per_atom": 16, "magnetic_order": "none"}, "notes_on_the_results": {"notes": ["Every transition is moved up by 0.15 eV, which without the coupling would make the least direct gap 1.09 eV, as in HSE06. The coupling narrows r²SCAN's least direct gap by 0.43 eV, to 0.50 eV, which the shift makes 0.66 eV. It narrows r²SCAN's band gap by 0.29 eV, and the same change turns the 0.95 eV in HSE06 into 0.66 eV.", "Direct absorption that is under 1 per μm, but can still matter in a thick piece, begins at the least direct gap of 0.66 eV.", "The polarisations' onsets lie close together: their spread, from where one reaches 1 per μm to where all do, is 0.03 eV.", "Up to 8 eV, the mean ε₂, smoothed by 0.1 eV, has peaks of 9.9 at 2.7 eV and 3.4 at 5.2 eV.", "Light of 589 nm lies above the direct gap, so the index there is the real part of a complex one, which we haven't tested and which can change fast with the wavelength. The mean index rises by 0.4989 from 656 to 486 nm, for an Abbe number of 3.8, which doesn't count, since the crystal absorbs at or near those wavelengths.", "Sunlight (AM1.5G) offers 61.1 mA/cm² above the band gap of 0.66 eV, of which a film 500 nm thick on a mirror, with no reflection at its front, absorbs 36.8. With only the radiative loss of a perfect absorber with that gap, a film's efficiency would be 12.5%.", "Without the coupling, by the same functional and shift, absorption would reach 1 per μm at 1.71 eV, which is 0.76 eV above its band gap of 0.95 eV; the spread between polarisations would be 0.20 eV; at 589 nm the absorption would be 6.9 per μm and the index 3.41; a film's efficiency would be 14.6%."]}, "run_times": {"this_property": ["r²SCAN single point, 2 runs (7 atoms): 6 s (32 k-points) and 7 s (108 k-points) on 4 vCPUs (AMD EPYC).", "r²SCAN single point with band energies, 2 runs (7 atoms, 64 k-points): 8 s (bands at 9 k-points) and 13 s (bands at 49 k-points) on 4 vCPUs (AMD EPYC).", "HSE06 single point with band energies (7 atoms, 49 k-points, bands at 3 k-points): 18 s on 16 vCPUs (AMD EPYC).", "r²SCAN+SOC single point with band energies (7 atoms, 49 k-points, with a search for the band edges over many further k-points): 11 s on 16 vCPUs (AMD EPYC).", "r²SCAN+SOC ground state and band symmetries (7 atoms, 4×4×4 k-mesh): 30 s on 16 vCPUs (AMD EPYC).", "r²SCAN+SOC single point with independent-particle optics (7 atoms, 108 k-points, 2,916-point k-mesh for the optics, 196 bands): 4.5 min on 16 vCPUs (AMD EPYC).", "r²SCAN single point with independent-particle optics (7 atoms, 108 k-points, 2,916-point k-mesh for the optics, 98 bands): 54 s on 16 vCPUs (AMD EPYC).", "r²SCAN single point with independent-particle optics (7 atoms, 108 k-points, 98 bands, k·p interpolation between the k-points): 29 s on 4 vCPUs (AMD EPYC).", "Together these used 1.8 vCPU-hours."]}}